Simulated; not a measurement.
{"formula": "Hf6MoSb2", "space_group": "P-62m", "property": "plasma frequency and Fermi velocity", "method": {"name": "r²SCAN", "program": "The DFT code and BoltzTraP2 26.3.1", "known_error": "In our tests on 28 metals, its plasma frequencies missed the measured ones by 13% in the median and were mostly too high, most of all in the magnets Fe and FeSn, at 1.7 and 2.6 times the measured."}, "notes": ["BoltzTraP2 interpolated the bands from 247 irreducible k-points. The sums over the Fermi surface are at 300 K, without spin–orbit coupling. The plasma frequency is Drude's, unscreened. All electrons are taken to have one mean free path λ, which isn't calculated. Correlations that make electrons heavier are left out."], "values": {"plasma_frequency_eV": 2.38, "rms_fermi_velocity_1e5_m_per_s": 2.88, "resistivity_times_mean_free_path_1e-16_ohm_m2": 26.3, "lowest_plasma_frequency_eV": 1.71, "highest_plasma_frequency_eV": 3.34, "resistivity_times_mean_free_path_along_best_axis_1e-16_ohm_m2": 13.7, "resistivity_times_mean_free_path_along_worst_axis_1e-16_ohm_m2": 48.8}, "structure": {"cell": {"a": 7.777, "c": 3.663}, "sites": [["Hf", "3f", 0.3979, 0, 0], ["Hf", "3g", 0.7506, 0, 0.5], ["Mo", "1a", 0, 0, 0], ["Sb", "2d", "1/3", "2/3", 0.5]], "relaxed_in": "r²SCAN", "starting_structure": "a calculated one from the Open Quantum Materials Database"}, "ground_state": {"method": "r²SCAN", "program": "dft", "energy_above_hull_meV_per_atom": 43, "magnetic_order": "none"}, "notes_on_the_results": {"notes": ["The plasma frequency is 1.71 eV in the ab plane and 3.34 along c, with a root mean square of 2.38. On their own k-mesh, these sums have 0.55 states per eV and atom at the Fermi level.", "The resistivity times λ is 48.8 × 10⁻¹⁶ Ω m² in the ab plane and 13.7 along c, with a harmonic mean of 26.3."]}, "run_times": {"this_property": ["r²SCAN single point with band energies (9 atoms, 275 k-points, bands at 49 k-points): 39 s on 4 vCPUs (Intel Xeon).", "r²SCAN single point with band energies, 4 runs (9 atoms, 275 k-points): from 11 s (bands at 120 k-points) to 36 s (bands at 247 k-points) on 16 vCPUs, summing to 1.7 min.", "BoltzTraP2, band interpolation and Boltzmann transport, 3 runs (9 atoms, 6 bands): from 4 s (49 irreducible k-points) to 5 s (247 irreducible k-points) on 4 vCPUs (AMD EPYC), summing to 13 s.", "Together these used 31 vCPU-minutes."]}}